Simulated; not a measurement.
{"formula": "FeIn2AlO6", "space_group": "R3", "property": "phonon spectrum", "method": {"name": "harmonic phonons by finite displacements in r²SCAN+U", "program": "The DFT code for the forces and phonopy 4.13 for the interpolation, with our own scripts for the force constants and sums", "known_error": "In our tests of r²SCAN on magnetic insulators, mostly with a U, the highest optical frequency at Γ, without any longitudinal shift, was typically 1% from the measured one and at worst 35% (17 crystals), and the entropy, which lacks the spins' part, up to 22% too low (4)."}, "notes": ["The force constants are from frozen waves at 8 distinct wavevectors, on a superlattice that is at least 10 Å across.", "Its magnetic state has less symmetry than its space group, as has any distortion that comes with it, which can split modes, and where it makes two kinds of one named point, the softer is listed.", "The LO–TO splitting is from Born charges and ε∞ found by perturbation theory with PBEsol+U, on the crystal as relaxed in PBEsol+U, with a U of 3.5 eV on Fe, so the longitudinal modes and the highest frequency are less sure than the rest.", "The optical frequencies at Γ are without the shift of the longitudinal modes.", "The sums over the modes are given whether or not the crystal survives to each temperature, and leave out anharmonicity, thermal expansion and the spins' part.", "An instability between the calculated wavevectors could be missed, as could a weak one to a uniform strain.", "The Debye temperature is that of a Debye spectrum with the same mean frequency, and can lie far from the usual one, which rests on the sound waves.", "The dispersion's lines are in the reciprocal axes of the conventional cell, and run from Γ up to the wave that doubles the primitive cell. A point with * is interpolated, which is least sure for the lowest branches, and can make a real mode imaginary. At ζ = 0 the longitudinal modes have their shift for that direction. The moments make some equivalent directions unlike. Each line is only one of those, and its indices don't say which.", "Wavevectors q are in the reciprocal axes of the conventional cell.", "The remaining notes are on the crystal's structure and ground state.", "In our tests on oxides, the gap in r²SCAN with a U missed measured ones by 0.5 eV on average, and was about as often too wide as too narrow.", "r²SCAN+U can choose the wrong magnetic order, or give one to a crystal that really has none."], "values": {"has_imaginary_modes": false, "highest_frequency_cm-1": 678, "optical_frequencies_at_gamma_cm-1": [146, 185, 185, 205, 235, 235, 276, 276, 280, 313, 313, 356, 356, 403, 411, 411, 435, 480, 480, 492, 528, 528, 535, 584, 625, 625, 670], "highest_longitudinal_frequency_at_gamma_cm-1": 671, "frequencies_at_zone_boundary_cm-1": {"q = (0, 1/2, 1)": [104, 122, 126, 129, 139, 185, 217, 222, 230, 286, 291, 302, 335, 354, 361, 381, 394, 417, 425, 457, 471, 498, 514, 531, 548, 564, 601, 631, 656, 666], "q = (1/2, 0, 1/2)": [105, 115, 117, 123, 146, 155, 230, 241, 258, 270, 286, 305, 325, 343, 365, 386, 402, 411, 426, 446, 459, 483, 502, 517, 533, 561, 632, 641, 668, 674], "q = (0, 0, 3/2)": [117, 117, 124, 124, 130, 142, 246, 258, 258, 292, 292, 299, 325, 325, 372, 372, 415, 418, 418, 455, 463, 463, 553, 564, 564, 569, 594, 594, 667, 678]}, "dispersion_cm-1": {"(ζ, 0, 0)": {"ζ = 0": [0, 0, 0, 146, 185, 185, 205, 235, 237, 276, 280, 284, 313, 329, 357, 366, 403, 411, 435, 440, 480, 492, 525, 528, 535, 584, 624, 625, 667, 670], "ζ = 3/4*": [94, 103, 123, 142, 154, 159, 220, 241, 253, 280, 294, 307, 321, 345, 367, 371, 395, 414, 424, 463, 474, 493, 512, 533, 542, 569, 614, 620, 667, 670], "ζ = 3/2": [104, 122, 126, 129, 139, 185, 217, 222, 230, 286, 291, 302, 335, 354, 361, 381, 394, 417, 425, 457, 471, 498, 514, 531, 548, 564, 601, 631, 656, 666]}, "(ζ, ζ, 0)": {"ζ = 0": [0, 0, 0, 146, 185, 185, 205, 235, 237, 276, 280, 284, 313, 329, 357, 366, 403, 411, 435, 440, 480, 492, 525, 528, 535, 584, 624, 625, 667, 670], "ζ = 1/3*": [107, 114, 122, 131, 144, 155, 222, 232, 255, 279, 292, 299, 333, 344, 370, 384, 405, 415, 438, 443, 456, 480, 505, 526, 535, 562, 626, 639, 660, 668], "ζ = 1/2": [104, 122, 126, 129, 139, 185, 217, 222, 230, 286, 291, 302, 335, 354, 361, 381, 394, 417, 425, 457, 471, 498, 514, 531, 548, 564, 601, 631, 656, 666]}, "(0, 0, ζ)": {"ζ = 0": [0, 0, 0, 147, 185, 185, 217, 235, 235, 276, 276, 313, 313, 356, 356, 357, 411, 411, 425, 451, 480, 480, 523, 528, 528, 583, 625, 625, 653, 671], "ζ = 3/4*": [67, 69, 109, 141, 159, 164, 219, 243, 250, 283, 283, 317, 321, 332, 358, 372, 407, 419, 422, 455, 474, 476, 535, 538, 543, 577, 614, 615, 660, 675], "ζ = 3/2": [117, 117, 124, 124, 130, 142, 246, 258, 258, 292, 292, 299, 325, 325, 372, 372, 415, 418, 418, 455, 463, 463, 553, 564, 564, 569, 594, 594, 667, 678]}}, "density_of_states": {"bin_width_cm-1": 40, "percent_of_modes": [0, 1, 6, 10, 3, 7, 6, 8, 7, 8, 8, 7, 6, 7, 4, 6, 7]}, "mean_frequency_cm-1": 371, "mean_frequency_by_element_cm-1": {"Fe": 251, "In": 174, "Al": 389, "O": 454}, "debye_temperature_of_the_mean_frequency_K": 712, "widest_gap_cm-1": 20, "branch_groups": [{"branches": 6, "range_cm-1": [0, 185], "kinetic_energy_percent": {"In": 77, "O": 10}}, {"branches": 20, "range_cm-1": [205, 584], "kinetic_energy_percent": {"O": 69, "Al": 13, "Fe": 12}}, {"branches": 2, "range_cm-1": [592, 641], "kinetic_energy_percent": {"O": 94}}, {"branches": 2, "range_cm-1": [653, 678], "kinetic_energy_percent": {"O": 88}}], "zero_point_energy_meV_per_atom": 69.0, "vibrational_free_energy_meV_per_atom": {"50 K": 69, "100 K": 68, "200 K": 60, "298 K": 46, "600 K": -34, "1000 K": -195}, "vibrational_entropy_J_per_K_mol_atoms": {"50 K": 0.8, "100 K": 3.6, "200 K": 10.7, "298 K": 17.4, "600 K": 32.3, "1000 K": 44.4}, "isochoric_heat_capacity_J_per_K_mol_atoms": {"50 K": 2.1, "100 K": 6.5, "200 K": 14.5, "298 K": 18.8, "600 K": 23.1, "1000 K": 24.2}, "isochoric_specific_heat_at_298_K_J_per_g_K": 0.46, "mean_on_site_force_constant_N_per_m": {"Fe": 245, "In": 274, "Al": 264, "O": 212}, "rms_displacement_along_one_axis_at_298_K_Å": {"Fe": 0.063, "In": 0.062, "Al": 0.062, "O": 0.07}, "rms_displacement_along_one_axis_at_0_K_Å": {"Fe": 0.038, "In": 0.032, "Al": 0.043, "O": 0.052}, "rms_displacement_by_axis_at_298_K_Å": {"Fe": {"c": 0.066, "perpendicular to c": 0.062}, "In": {"c": 0.067, "perpendicular to c": 0.059}, "Al": {"c": 0.065, "perpendicular to c": 0.061}, "O": {"c": 0.074, "perpendicular to c": 0.067}}}, "structure": {"cell": {"a": 5.222, "c": 13.735}, "sites": [["Fe", "3a", 0, 0, 0], ["In", "3a", 0, 0, 0.2173], ["In", "3a", 0, 0, 0.7218], ["Al", "3a", 0, 0, 0.5046], ["O", "9b", 0.0031, 0.3854, 0.77], ["O", "9b", 0.0255, 0.6292, 0.2655]], "relaxed_in": "r²SCAN+U (U = 2.5 eV on Fe)", "starting_structure": "a calculated one from the Alexandria database"}, "ground_state": {"method": "r²SCAN+U", "program": "dft", "energy_above_hull_meV_per_atom": 60, "magnetic_order": "antiferromagnetic"}, "notes_on_the_results": {"notes": ["The zone's boundary is listed only where a wave doubles the cell. The softest mode there has 76% of its kinetic energy on In, 11% on O and 10% on Fe. In moves furthest.", "The forces are those of its calculated antiferromagnetic order at 0 K."]}, "run_times": {"this_property": ["r²SCAN+U single point, 280 runs (spin-polarised): from 9 s (20 atoms, 96 k-points) to 55 s (40 atoms, 48 k-points) on 16 vCPUs, summing to 1.9 h.", "PBEsol+U single point (20 atoms, 48 k-points, spin-polarised): 15 s on 4 vCPUs (AMD EPYC).", "PBEsol+U single point (20 atoms, 192 k-points, spin-polarised): 35 s on 16 vCPUs (AMD EPYC).", "PBEsol+U relaxation (20 atoms, 48 k-points, spin-polarised, 5 steps): 14 s on 16 vCPUs (AMD EPYC).", "PBEsol+U single point with band energies, 3 runs (20 atoms, 192 k-points, spin-polarised): from 31 s (bands at 15 k-points) to 64 s (bands at 155 k-points) on 16 vCPUs (AMD EPYC), summing to 2.2 min.", "PBEsol+U DFPT permittivity and Born charges with their ground state (20 atoms, 72 k-points, further k-points of its own for the field's response, spin-polarised): 1.8 min on 16 vCPUs (AMD EPYC).", "phonopy, phonon spectrum and thermal properties from given force constants (10 atoms): 5 s on 4 vCPUs (AMD EPYC).", "phonopy, phonon density of states from given force constants (10 atoms): 3 s on 4 vCPUs (AMD EPYC).", "phonopy, phonon dispersion from given force constants (10 atoms): 2 s on 4 vCPUs (AMD EPYC).", "Together these used 31 vCPU-hours."]}}